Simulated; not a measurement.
{"formula": "Ba2GdNbO6", "space_group": "Fm-3m", "property": "lattice thermal conductivity", "of": {"temperature_K": 300}, "method": {"name": "harmonic phonons by finite displacements in r²SCAN", "program": "Our DFT code for the forces and phonopy 4.13 for the interpolation, with our own scripts for the force constants and sums", "known_error": "In our tests of r²SCAN, 11 of 136 crystals with a measured structure had an imaginary mode, and in 7 crystals whose lowest mode was at 20i to 73i cm⁻¹, VASP's lay within 9 cm⁻¹ of it."}, "notes": ["The remaining notes are on the crystal's structure and ground state.", "A measured crystal that otherwise matches it is reported with a distortion to a lower symmetry, which the calculated one lacks.", "In a wide-gap oxide of Ti, V, Nb, Ta, Mo or W, the gap in r²SCAN is typically 0 to 15% below the measured edge of absorption, by our tests.", "r²SCAN can choose the wrong magnetic order, or give one to a crystal that really has none."], "caution": "Some of these results are doubtful; see the notes after them.", "structure": {"cell": {"a": 8.521}, "sites": [["Ba", "8c", 0.25, 0.25, 0.25], ["Gd", "4a", 0, 0, 0], ["Nb", "4b", 0.5, 0.5, 0.5], ["O", "24e", 0.2659, 0, 0]], "relaxed_in": "r²SCAN", "starting_structure": "a calculated one from the Materials Project"}, "values": {"conductivity_W_per_m_K": null}, "ground_state": {"method": "r²SCAN", "program": "our DFT code", "energy_above_hull_meV_per_atom": 5, "magnetic_order": "ferromagnetic", "kind_of_order_is_decided_in_this_method": false}, "notes_on_the_results": {"notes": ["No conductivity was calculated, since the Boltzmann equation needs every phonon to be real.", "There are imaginary modes at 2 of the 3 wavevectors that were calculated. The lowest calculated mode is 102i cm⁻¹ at Γ. It has 100% of its kinetic energy on O. O moves furthest. So the crystal would distort at 0 K, unless zero-point motion prevents it. Heat can make such a structure stable, which harmonic phonons can't show.", "The remaining notes are on the crystal's structure and ground state.", "The crystal lies 5 meV per atom above another structure of this formula, a measured one (COD 1528500) in space group I4/m.", "The magnetic order is undecided, since the lowest states are too close to rank with confidence.", "The gap depends on the order: in r²SCAN and on the same k-points, another state, with opposed spins and no net moment, has a gap that is 0.23 eV wider."]}, "run_times": {"this_property": ["Our DFT code, r²SCAN single point (10 atoms, 128 k-points, spin-polarised): 10 s on 4 vCPUs (AMD EPYC).", "Our DFT code, r²SCAN single point, 12 runs (spin-polarised): from 12 s (10 atoms, 128 k-points) to 28 s (20 atoms, 64 k-points) on 16 vCPUs (AMD EPYC), summing to 4.0 min.", "Our DFT code, PBEsol single point, 2 runs (10 atoms, spin-polarised): 7 s (4×4×4 k-mesh) and 10 s (7×7×7 k-mesh) on 4 vCPUs (AMD EPYC).", "Our DFT code, PBEsol relaxation (10 atoms, 4×4×4 k-mesh, spin-polarised, 6 steps): 12 s on 4 vCPUs (AMD EPYC).", "Our DFT code, PBEsol single point with band energies, 3 runs (10 atoms, 7×7×7 k-mesh, spin-polarised): from 8 s (bands at 2 k-points) to 13 s (bands at 33 k-points) on 4 vCPUs (AMD EPYC), summing to 30 s.", "Our DFT code, PBEsol DFPT permittivity and Born charges with their ground state (10 atoms, 5×5×5 k-mesh, further k-points of its own for the field's response, spin-polarised): 14 s on 16 vCPUs (AMD EPYC).", "phonopy, phonon spectrum and thermal properties from given force constants (10 atoms): 3 s on 4 vCPUs (AMD EPYC).", "phonopy, phonon density of states from given force constants (10 atoms): 2 s on 4 vCPUs (AMD EPYC).", "Together these used 73 vCPU-minutes."]}}